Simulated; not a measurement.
{"formula": "Cs2NaMoF6", "space_group": "Fm-3m", "property": "Bader charges", "method": {"name": "r²SCAN+U (U = 2.7 eV on Mo), with Bader's analysis of the density", "program": "our DFT code", "known_error": "In our tests on over 100 crystals, our DFT code's and VASP's mean charges of an element differed by 0.01 e in the median, and by about 0.3 e at most, in perchlorates, where our DFT code's match a calculation with all the electrons."}, "notes": ["A Bader charge is not an oxidation state: in a salt it's usually smaller, and in an alloy it also counts how the atoms share the space.", "Our own script averages the atoms' charges, and gives any maximum of the density on a bond between two like atoms of a non-metal or metalloid to those atoms.", "The remaining notes are on the crystal's structure and ground state.", "The gap in r²SCAN+U may be too narrow, but a U on Mo or W can also open a gap in a crystal that is really a metal.", "r²SCAN+U can choose the wrong magnetic order, or give one to a crystal that really has none."], "caution": "The crystal's structure or ground state is in some doubt; see the notes after the results.", "values": {"mean_charges_e": {"Cs": 0.92, "Na": 0.91, "Mo": 2.14, "F": -0.81}, "mean_basin_volumes_Å3": {"Cs": 31.2, "Na": 8.4, "Mo": 12.3, "F": 15.0}}, "structure": {"cell": {"a": 8.847}, "sites": [["Cs", "8c", 0.25, 0.25, 0.25], ["Na", "4a", 0, 0, 0], ["Mo", "4b", 0.5, 0.5, 0.5], ["F", "24e", 0.2652, 0, 0]], "relaxed_in": "r²SCAN+U (U = 2.7 eV on Mo)", "starting_structure": "a calculated one from the Materials Project"}, "ground_state": {"method": "r²SCAN+U", "program": "our DFT code", "energy_above_hull_meV_per_atom": 0, "magnetic_order": "ferromagnetic", "kind_of_order_is_decided_in_this_method": false}, "notes_on_the_results": {"notes": ["The remaining notes are on the crystal's structure and ground state.", "The magnetic order is undecided, since the lowest states are too close to rank with confidence."]}, "run_times": {"this_property": ["Our DFT code, r²SCAN+U single point with Bader charges (10 atoms, 6×6×6 k-mesh, spin-polarised): 14 s on 4 vCPUs (AMD EPYC)."]}}